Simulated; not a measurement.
{"formula": "Cu2HgSiTe3S", "space_group": "Cm", "property": "surface energy and band edges", "of": {"face": "(1 1 -1)", "terminations": ["half a plane of Hg, with S at 0.78 Å beneath it as cut", "half a plane of Hg, with Te at 0.70 Å beneath it as cut"]}, "method": {"name": "r²SCAN+rVV10 on a slab, with HSE06 for the band edges that are marked so", "program": "dft", "known_error": "In our tests on ten faces, ionisation energies were on average 0.4 eV off in HSE06 and 0.8 in r²SCAN, and up to 1.1 and 1.7 too low (MgO), and seven faces' affinities 0.3 and 0.4 eV off on average, and up to 0.9 and 1.2; the surface energy is untested."}, "notes": ["The cut leaves half of one plane on each side, and a face that ends in a whole plane can have very different values.", "The cut breaks 3.9 Hg–Te (2.78 to 2.83 Å), 2.6 Cu–S (2.27 Å), 2.6 Cu–Te (2.57 Å) and 1.3 Hg–S (2.75 Å) bonds per nm², for the two new faces together.", "The slab's two sides differ, so its energy and stress are their means, and any pair of numbers is in the order of the terminations.", "The slab is bare and stoichiometric. A learned potential (PET-OMat) chose its cut and starting positions, from which r²SCAN+rVV10 relaxed it, with its middle held. A reconstruction may have been missed.", "The values leave out spin–orbit coupling.", "The remaining notes are on the crystal's structure and ground state.", "r²SCAN+rVV10 puts Cu's and Ag's filled d levels too high, so such a compound's gap is typically 0.6 to 1.1 eV too narrow, and can close."], "caution": "Some of these results are doubtful; see the notes after them.", "values": {"mean_surface_energy_J_per_m2": 0.49, "ionisation_energy_eV": [4.68, 4.48], "electron_affinity_eV": [4.46, 4.25], "ionisation_energy_hse06_eV": [5.04, 4.83], "electron_affinity_hse06_eV": [4.25, 4.04], "mean_tensile_surface_stress_averaged_over_directions_N_per_m": -0.4, "outer_atoms_move_out_from_slab_middle_A": [{"Hg": -1.15}, {"Hg": -0.99}]}, "structure": {"cell": {"a": 8.411, "b": 8.466, "c": 7.002, "beta": 125.91}, "sites": [["Cu", "4b", 0, 0.2233, 0], ["Hg", "2a", 0.5018, 0, 0.4775], ["Si", "2a", 0.0093, 0, 0.455], ["Te", "2a", 0.6353, 0, 0.1895], ["Te", "4b", 0.1296, 0.2261, 0.7465], ["S", "2a", 0.0992, 0, 0.2227]], "relaxed_in": "r²SCAN+rVV10", "starting_structure": "a calculated one from the Open Quantum Materials Database", "slab": {"atoms": 64, "thickness_A": 21.0, "surface_cell": {"a": 7.08, "b": 11.07, "gamma": 101.1}}}, "ground_state": {"method": "r²SCAN+rVV10", "program": "dft", "energy_above_hull_meV_per_atom": 45, "magnetic_order": "none"}, "notes_on_the_results": {"notes": ["Relaxing moves Hg atoms by up to 1.4 Å, so the values are of a face that has rearranged, and may no longer end as it was cut.", "Another cut of this face, which the learned potential puts about as low or lower, wasn't calculated to the end or failed a check."]}, "run_times": {"this_property": ["The learned potential PET-OMat, first guess at the structure, which DFT may not use (8 atoms): 10 s on 4 vCPUs (Intel Xeon).", "The learned potential PET-OMat, screening and relaxations of candidate slabs, 4 runs (at most 128 atoms): from 43 s (1 face) to 4.3 min (13 faces) on 16 vCPUs (AMD EPYC), summing to 8.3 min.", "r²SCAN+rVV10 single point, 20 runs: from 15 s (16 atoms, 84 k-points) to 3.5 min (64 atoms, 40 k-points, cell with vacuum) on 16 vCPUs (AMD EPYC), summing to 26 min.", "r²SCAN+rVV10 single point, 8 runs: from 10 s (8 atoms, 128 k-points) to 3.7 min (48 atoms, 12 k-points, cell with vacuum) on 4 vCPUs, summing to 7.5 min.", "r²SCAN+rVV10 relaxation in a fixed cell (48 atoms, 8 k-points, cell with vacuum, 7 steps): 7 s on one H100 GPU.", "r²SCAN+rVV10 relaxation in a fixed cell, 4 runs (cell with vacuum): from 87 s (40 atoms, 16 k-points, 7 steps) to 2.9 min (64 atoms, 8 k-points, 7 steps) on 16 vCPUs (AMD EPYC), summing to 7.9 min.", "r²SCAN+rVV10 relaxation in a fixed cell (24 atoms, 16 k-points, cell with vacuum, 6 steps): 1.7 min on 4 vCPUs (Intel Xeon 6975P-C).", "r²SCAN+rVV10 single point with band energies, 3 runs (cell with vacuum): from 72 s (40 atoms, 16 k-points, bands at 20 k-points) to 2.4 min (64 atoms, 12 k-points, bands at 17 k-points) on 16 vCPUs (AMD EPYC), summing to 5.8 min.", "r²SCAN+rVV10 single point with band energies, 2 runs (8 atoms, bands at 1 k-point): 14 s (75 k-points) and 16 s (100 k-points) on 4 vCPUs (AMD EPYC).", "HSE06 single point with band energies, 2 runs (8 atoms, 75 k-points): 26 s (bands at 2 k-points) and 45 s (bands at 5 k-points) on 16 vCPUs (AMD EPYC).", "HSE06 single point (8 atoms, 75 k-points): 67 s on 16 vCPUs (AMD EPYC).", "HSE06 single point, 3 runs (cell with vacuum): from 88 s (24 atoms, 9 k-points) to 4.6 min (48 atoms, 6 k-points) on 16 vCPUs (AMD EPYC), summing to 11 min.", "Together these used 17 vCPU-hours and 7 s of an H100.", "These runs were for 6 cuts of its faces together."]}}